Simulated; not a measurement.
{"title": "A matched pair for the selective deposition of Ru: Ru(tmm)(CO)₃, with BuPO₃H₂ as the inhibitor, on Ru(0001) and on Ta₂O₅", "precursor": "Ru(tmm)(CO)₃ [tricarbonyl(trimethylenemethane)ruthenium]", "inhibitor": "BuPO₃H₂ [butylphosphonic acid]", "co-reactant": "H₂ [hydrogen]", "series": ["Selective deposition: Ru(tmm)(CO)₃ [tricarbonyl(trimethylenemethane)ruthenium], after each inhibitor, on two surfaces. The first is bare Ru(0001), and the second is amorphous Ta₂O₅ with 4.7 OH per nm²", "Selective deposition: Ru(tmm)(CO)₃ [tricarbonyl(trimethylenemethane)ruthenium], after BuPO₃H₂ [butylphosphonic acid], on two surfaces. The first is bare Ru(0001), and the second is each member in turn"], "method": "Plane-wave PAW DFT, on periodic slabs. Learned potentials quenched any glass and proposed the poses and paths, and r²SCAN+rVV10 refined the lowest, so it gives the structures, bond lengths and charges. The other functionals' energies are single points on those structures, with hybrids only where the slab has a gap. A lower pose or path may exist, and only a few sorts of first reaction were searched. On a layer those were up to three sorts at what is left of the surface, and one attack on the inhibitor.", "known_errors": "Such calculations failed our test of whether they predict a measured selectivity. A kinetic rule, which we fixed beforehand, turned their energies into a call of growth on one surface, on the other, or with no selectivity. It was right for 22 of 50 published cases (44%), where always saying “no selectivity” is right for 25. Of the 25 selective cases it got 6 and had 3 backwards, and it called 9 of the other 25 selective. Where all the functionals agreed it was right for 19 of 38. On 24 further cases it got 11, as does that same guess. This tests the slabs, the energies and that rule together, and says nothing of any one energy's accuracy. The simpler comparisons of rates that are given here weren't tested themselves, and neither they nor the methods' agreement should be read as a forecast of whether or where a film grows. Each surface is one small, ideal patch, which is taken to stay as it is. A rate is that of the most reactive site that was found, however scarce, so a face with few such sites can seem as reactive as one with many. Steps, grain boundaries, dirt, later reactions, the precursor's decomposition in the gas and the growth of nuclei are left out, so a ratio of first steps' rates isn't a film's selectivity. This method's transition states missed our check against measurements: r²SCAN+rVV10 put 18 of 19, mostly of small molecules on silicon and metals, lower against the gas than experiments do, and was off by 0.38 eV on average (76% of their mean size, or 3.7 decades in a rate at 250 °C), and rev-vdW-DF2 by 0.30 eV (59%). A second check judged r²SCAN+rVV10's mean errors by pass marks that we fixed beforehand. Its measurements are mostly of small molecules, and its desorptions mostly of weakly bound ones, near 200 K. The 55 free-energy barriers to desorption from metals were 22% off, mostly too high, which passes, but is no better than guessing one value for all (rev-vdW-DF2 was 30% off, mostly too low, and misses). Without Au and Ag r²SCAN+rVV10's error is 32%, which would miss. The 31 on bare oxides and graphite were 18% off, which passes (rev-vdW-DF2 was 29% off, and misses). The 20 prefactors of desorption were 1.5 decades off, mostly too high, which only just passes, but is no better than guessing one value for all. The 16 free-energy barriers to a first reaction on metals were 26% off, mostly too low, which misses (rev-vdW-DF2 was 26% off, mostly too low, and misses). The 14 free-energy barriers to a layer's decomposition on metals were 51% off, mostly too high, which misses, and is no better than guessing one value for all (rev-vdW-DF2 was 50% off, and misses). The worst was four times too high, in a perfect layer that left its fragments no free site, and 3 more layers gave no value. The 10 chances that a precursor reacts at a collision were 4.2 decades off, too high in 8, which misses, and is no better than guessing one value for all (rev-vdW-DF2 was 4.0 decades off, too high in 8, and misses). About half of those references are our estimates from the dose that saturates a face, whereas the calculation is for its best site. The 12 chances that H₂ or CH₄ reacts at a collision with a metal were 1.6 decades off, too high in 12, which passes (rev-vdW-DF2 was 1.0 decades off, too high in 10, and passes). The 43 full layers' densities were 27% off, which misses. On metals the outcome was right for 42 of 43 molecules that react on heating, and 18 of 27 that leave whole, which misses. Another 5 of its slowest cases hadn't ended. No rate was checked for a precursor of Mo, Ru or Hf, on a native oxide, or for any precursor on a layer. The Ta₂O₅ slab isn't in its lowest form. The values here count from the slab as it was prepared, unless they say otherwise.", "definitions": "Energies are electronic ones, in eV, with no zero-point term. A binding energy, a top and a reaction energy count from the surface and the molecule apart, and are negative where they lie lower. A reaction's top is its highest saddle, or what stands in for one, and its products may lie higher still. Its barrier is that top above the whole molecule's bound state, as it's given. No barrier was searched between that state and the gas or a path's start, so the desorption barrier is taken as the binding's size. A reaction's values are those of the site where its path was followed, and its product may lie lower at another. A table of the fastest reaction's rates takes each method's own fastest at each temperature. But on a layer each reaction's way in from the gas was followed too, and gives the top where it's the harder step. A layer's loss counts from the intact layer, with any co-reactant apart. It's that of one of the better-held molecules, so a weaker one may go sooner, and the last ones later. A method that has no value for it is given r²SCAN+rVV10's in the fates. Those and the uptakes are a freshly dosed layer's, before any co-reactant. A star marks what is bound to the surface, and ·H a molecule or ligand that has taken up a hydrogen.", "rates": {"about": "Rates are by transition-state theory, from each named method's energies on r²SCAN+rVV10's structures, with a value for each temperature. The spread is the range of the methods' logarithms. rev-vdW-DF2 and optB88-vdW are close kin, so their agreement shows little. Gases are ideal, with their translation, rigid rotation, symmetry number and spin. Calculated vibrations are r²SCAN+rVV10's harmonic ones, of the whole molecule and of the surface's light atoms that it engages. A small imaginary one counts as real, and any under 50 cm⁻¹ is raised to that. Estimated vibrations come from a rule of ours, which turns a gas's rigid motions into soft vibrations and is fitted to calculated ones, so their prefactors are only typical ones. On 919 calculated states, most of them outside that fit, it misses the free energy's thermal part by 12% on average (about 13-fold in a rate at 280 °C), and by far more with bulky ligands, so it's shifted to match a like calculated state where there is one. For a bulky precursor that is bonded or reacting on an insulator's layer, that shift instead comes from fits of ours to how tightly its structure is held, made on about 4,000 calculated states. With each face left out in turn, they miss those states' thermal part by 5% on average (about threefold in a rate at 250 °C). They're less sure in the most crowded states, and at a top that is no saddle. On a conductor's layer the same fits are used, and are less sure, since they were made on insulators. They're corrected there by half of their mean miss on the clean face, for that precursor or else for others. Every site is taken to cover 0.2 nm², to match the calculated one, to ignore its neighbours and to trap each molecule that strikes it while it's empty. Desorption follows from that by detailed balance. “At once” marks a constant over kT/h, about 10¹³ s⁻¹, where this theory fails and no spread is given. A reaction's rate is how fast an unreacted site is converted for good, if that were its only reaction. A product can fall back until its by-product leaves, or until a further step uses it up, which is assumed to take a second. Only the time that a site spends unreacted is counted, so a rate can exceed that step's. A reaction with no barrier, whose product lies below the bound molecule, is taken straight from the gas, with no wait as that molecule, so its rate is an upper limit. A layer's group that leaves as a molecule counts as lost only once it's in the gas. An H atom that splits off an arriving molecule on a metal is assumed not to return. The rate includes the wait for a molecule, so it can't exceed the collisions, and methods that all reach that limit may still differ on the barrier. Tunnelling, other conformers and a weakly bound molecule's free gliding are left out, so the spread isn't the whole error. These are single steps on an ideal face, and not rates of growth.", "celsius": [150, 250, 350], "pressures_Pa": {"precursor": 10, "inhibitor": 100, "co-reactant": 100}}, "surfaces": {"Ru(0001)": {"is": "bare Ru(0001)", "work_function_eV": {"r²SCAN+rVV10": 5.15}}, "Ta₂O₅": {"is": "amorphous Ta₂O₅ with 4.7 OH per nm²", "note": "This is one patch of 1.3 nm² of one glass, whose sites differ from each other and from other patches'.", "slab's_band_edges_from_the_vacuum_eV": {"r²SCAN+rVV10": {"highest_filled": -6.63, "lowest_empty": -2.87}, "HSE06-D3(BJ)": {"highest_filled": -7.41, "lowest_empty": -2.54}}}}, "precursor_on_the_clean_surfaces": {"Ru(0001)": {"cell": "1.01 nm², 64 atoms before the gas, 3×3 k-points and 540 eV", "doubts": ["Some of these results are doubtful; see the notes after them."], "whole_molecule": {"held_by": "10 bonds between its C and the face's Ru, 3 bonds between its Ru and the face's Ru and 1 bond between its O and the face's Ru", "shortest_distances_Å": {"its C to the face's Ru": 2.0, "its Ru to the face's Ru": 2.66, "its O to the face's Ru": 2.19}, "its_most_stretched_bond": "Ru–C, by 61%", "bader_charge_of_the_bound_molecule_e": -1.39, "binding_energy_eV": {"r²SCAN+rVV10": -4.17, "rev-vdW-DF2": -3.54, "optB88-vdW": -3.2, "spread": "0.97 eV (23%)"}, "vibrations": "calculated", "desorption": {"log10_prefactor_per_second_at_250_C": 18.9, "log10_rate_constant_per_second": {"r²SCAN+rVV10": [-32.3, -22.5, -15.8], "rev-vdW-DF2": [-24.7, -16.3, -10.7], "optB88-vdW": [-20.7, -13.1, -8.0], "spread": [11.6, 9.4, 7.8]}}}, "fastest_reaction_by_r²SCAN+rVV10_at_250_C": {"equation": "Ru(tmm)(CO)₃ → C₇H₅O₃Ru* + H*, by C–H scission", "doubts": ["Its top is the highest structure on the lowest way through all that DFT's search calculated, and may be no true saddle.", "Some of these results are doubtful; see the notes after them."], "sort": "scission of one of its C–H bonds", "lengths_at_its_top_Å": {"C–H, parting": 1.57}, "bader_charge_of_the_gas's_atoms_at_its_end_e": -1.74, "reaction_energy_eV": {"r²SCAN+rVV10": -4.55, "rev-vdW-DF2": -3.88, "optB88-vdW": -3.49, "spread": "1.06 eV (23%)"}, "vibrations": "calculated", "log10_prefactor_per_second_at_250_C": 13.1, "notes_on_the_results": {"doubts": ["An approximate top stands in for its transition state, so its rate is rough."]}}, "other_reactions": [{"equation": "Ru(tmm)(CO)₃ → Ru(tmm)(CO)₂* + CO*", "doubts": ["Some of these results are doubtful; see the notes after them."], "r²SCAN+rVV10": {"reaction_energy_eV": -4.26}, "notes_on_the_results": {"doubts": ["At 250 °C its product mostly falls back.", "Its top has no imaginary vibration among the atoms that were moved, so it's very flat, or needs more of the face to move.", "Its reaction energy is that of a lower form of the product, to which no way was calculated."]}}], "notes_on_the_results": {"doubts": ["The bound molecule has a bond far longer than in the gas (Ru–C, by 61%), so it's only loosely called whole. Its binding, and the barriers that count from it, are those of a molecule that has already opened or partly come apart."]}}, "Ta₂O₅": {"cell": "1.27 nm², 102 atoms before the gas, 1×1 k-points and 540 eV", "whole_molecule": {"held_by": "1 hydrogen bond between its O and the face's H", "shortest_distances_Å": {"its O to the face's H": 2.14}, "bader_charge_of_the_bound_molecule_e": 0.0, "binding_energy_eV": {"r²SCAN+rVV10": -0.96, "rev-vdW-DF2": -0.75, "optB88-vdW": -1.06, "HSE06-D3(BJ)": -1.12, "ωB97M-V": -1.04, "spread": "0.37 eV (39%)"}, "vibrations": "calculated", "desorption": {"log10_prefactor_per_second_at_250_C": 17.5, "log10_rate_constant_per_second": {"r²SCAN+rVV10": [7.3, 9.3, 10.6], "rev-vdW-DF2": [9.9, 11.4, 12.4], "optB88-vdW": [6.1, 8.3, 9.8], "HSE06-D3(BJ)": [5.5, 7.8, 9.3], "ωB97M-V": [6.4, 8.5, 10.0], "spread": [4.4, 3.6, 3.1]}}}, "fastest_reaction_by_r²SCAN+rVV10_at_250_C": {"equation": "O–H* + Ru(tmm)(CO)₃ → O–Ru(CO)₃(tmm·H)*", "doubts": ["Some of these results are doubtful; see the notes after them."], "sort": "addition of the face's O–H to its tmm ligand and its Ru", "lengths_at_its_top_Å": {"O–H, parting": 1.45, "H–C, forming": 1.35, "Ru–O, forming": 3.2}, "bader_charge_of_the_gas's_atoms_at_its_end_e": 0.71, "reaction_energy_eV": {"r²SCAN+rVV10": -1.41, "rev-vdW-DF2": -1.19, "optB88-vdW": -1.57, "HSE06-D3(BJ)": -1.49, "ωB97M-V": -1.54, "spread": "0.38 eV (27%)"}, "vibrations": "calculated", "log10_prefactor_per_second_at_250_C": 12.9, "notes_on_the_results": {"doubts": ["A path with a saddle 0.24 eV lower was passed over, for its poorer product or its other stages.", "Its reaction energy is that of a lower form of the product, to which no way was calculated."]}}, "other_reactions": [{"equation": "Ru(tmm)(CO)₃ → Ru(tmm)(CO)₂* + CO", "r²SCAN+rVV10": {"reaction_energy_with_the_by_product_in_the_gas_eV": 0.4}}]}}, "inhibitor_on_the_clean_surfaces": {"Ru(0001)": {"cell": "1.01 nm², 64 atoms before the gas, 3×3 k-points and 540 eV", "whole_molecule": {"held_by": "1 bond between its O and the face's Ru", "shortest_distances_Å": {"its O to the face's Ru": 2.14}, "bader_charge_of_the_bound_molecule_e": -0.06, "binding_energy_eV": {"r²SCAN+rVV10": -1.78, "rev-vdW-DF2": -1.46, "optB88-vdW": -1.57, "spread": "0.32 eV (18%)"}, "vibrations": "calculated", "desorption": {"log10_prefactor_per_second_at_250_C": 18.9, "log10_rate_constant_per_second": {"r²SCAN+rVV10": [-2.1, 2.0, 4.7], "rev-vdW-DF2": [1.8, 5.1, 7.3], "optB88-vdW": [0.4, 4.0, 6.4], "spread": [3.9, 3.1, 2.6]}}}, "fastest_reaction_by_r²SCAN+rVV10_at_250_C": {"equation": "BuPO₃H₂ → O₂P(OH)Bu* + H*, by O–H scission", "sort": "scission of its O–H bond", "lengths_at_its_top_Å": {"O–H, parting": 1.25}, "bader_charge_of_the_gas's_atoms_at_its_end_e": -0.94, "vibrations": "calculated", "log10_prefactor_per_second_at_250_C": 12.6}, "other_reactions": [{"equation": "BuPO₃H₂ → C₄H₁₀O₃P* + H*, by C–H scission", "doubts": ["Some of these results are doubtful; see the notes after them."], "notes_on_the_results": {"doubts": ["On its path the molecule comes near its periodic image, so the values include that contact.", "Its reaction energy is that of a lower form of the product, to which no way was calculated."]}}]}, "Ta₂O₅": {"cell": "1.27 nm², 102 atoms before the gas, 1×1 k-points and 540 eV", "whole_molecule": {"held_by": "1 bond between its O and the face's Ta and 2 hydrogen bonds between its H and the face's O", "shortest_distances_Å": {"its O to the face's Ta": 2.13, "its H to the face's O": 1.54}, "its_most_stretched_bond": "O–H, by 6%", "bader_charge_of_the_bound_molecule_e": 0.04, "binding_energy_eV": {"r²SCAN+rVV10": -2.28, "rev-vdW-DF2": -2.03, "optB88-vdW": -2.25, "HSE06-D3(BJ)": -2.28, "ωB97M-V": -2.26, "spread": "0.25 eV (11%)"}, "vibrations": "calculated", "desorption": {"log10_prefactor_per_second_at_250_C": 21.0, "log10_rate_constant_per_second": {"r²SCAN+rVV10": [-5.4, -0.3, 3.1], "rev-vdW-DF2": [-2.4, 2.1, 5.1], "optB88-vdW": [-5.0, 0.0, 3.3], "HSE06-D3(BJ)": [-5.3, -0.3, 3.1], "ωB97M-V": [-5.1, -0.1, 3.3], "spread": [3.0, 2.4, 2.0]}}}, "fastest_reaction_by_r²SCAN+rVV10_at_250_C": {"equation": "BuPO₃H₂ → PC₄H₁₀O₃* + H*", "doubts": ["Some of these results are doubtful; see the notes after them."], "sort": "a reaction in which its O–H bond parts", "bader_charge_of_the_gas's_atoms_at_its_end_e": -0.02, "vibrations": "calculated", "notes_on_the_results": {"doubts": ["No barrier was found on the path to its product, so its rate is an upper limit.", "Its path starts from a shallow minimum 0.23 eV above the bound molecule in r²SCAN+rVV10, so a molecule that has settled needs at least that much.", "Its reaction energy is that of a lower form of the product, to which no way was calculated."]}}, "other_reactions": [{"equation": "BuPO₃H₂ → O₂P(OH)Bu* + H*, by O–H scission", "notes_on_the_results": {"doubts": ["At 250 °C its product mostly falls back."]}}, {"equation": "OH* + BuPO₃H₂ → O₂P(OH)Bu* + H₂O", "doubts": ["Some of these results are doubtful; see the notes after them."], "notes_on_the_results": {"doubts": ["Another proposed path, which might be lower, came to nothing in DFT.", "One of its bonds parts where no saddle was located, so its saddle is that of another stage."]}}]}}, "inhibitor_layers": {"Ru(0001)": {"form": "a layer of PC₄H₁₀O₃ from BuPO₃H₂, held by O–Ru bonds (BuPO₃H₂ → PC₄H₁₀O₃* + ½ H₂)", "molecules_in_the_cell": 9, "molecules_per_nm2": 5.7, "height_Å": 8.9, "bonds_to_the_face": {"O–Ru": {"for_each_molecule": 2.3, "mean_Å": 2.16}}, "share_of_the_face_hidden_from_above": 1.0, "widest_opening_from_above_Å": 0.0, "widest_opening_with_one_missing_Å": 2.2, "energy_of_adding_the_first_eV": {"r²SCAN+rVV10": -2.27, "rev-vdW-DF2": -1.89, "optB88-vdW": -2.03, "spread": "0.38 eV (17%)"}, "loss_by_heat": {"equation": "2 PC₄H₁₀O₃* → P₂C₈H₁₈O₅* + H₂O*", "doubts": ["An acid's layer on a metal may also decompose by C–H scission, which wasn't searched, and so may go far sooner than this.", "Some of these results are doubtful; see the notes after them."], "vibrations": "calculated and estimated", "notes_on_the_results": {"doubts": ["By r²SCAN+rVV10 at 250 °C its product mostly falls back, so its rate of crossing is an upper limit on its decomposing by this path.", "Bonds other than its own changed too, and the energies include that.", "In 2 PC₄H₁₀O₃* → P₂C₈H₁₈O₅* + H₂O* nothing was followed to the gas. Its products lie where the path ended, which may be far above their lowest places. So the molecule may decompose nearly as fast as it crosses that top."]}}}, "Ta₂O₅": {"form": "a layer of PC₄H₁₀O₃ from BuPO₃H₂, held by O–Ta bonds, in place of some of the face's OH (BuPO₃H₂ + OH* → PC₄H₁₀O₃* + H₂O)", "doubts": ["Some of these results are doubtful; see the notes after them."], "molecules_in_the_cell": 6, "molecules_per_nm2": 4.7, "height_Å": 6.4, "bonds_to_the_face": {"O–Ta": {"for_each_molecule": 1.7, "mean_Å": 2.09}}, "hydrogen_bonds": {"its O–H to the face's O": {"for_each_molecule": 0.2, "mean_Å": 2.28}}, "share_of_the_face_hidden_from_above": 0.98, "widest_opening_from_above_Å": 0.8, "widest_opening_with_one_missing_Å": 1.3, "energy_of_adding_the_first_eV": {"r²SCAN+rVV10": -1.52, "rev-vdW-DF2": -1.37, "optB88-vdW": -1.64, "HSE06-D3(BJ)": -1.72, "ωB97M-V": -1.68, "spread": "0.35 eV (23%)"}, "loss_by_H₂": {"equation": "C₄H₁₀O₃P* + H₂ → BuPO₃H₂ + H*", "doubts": ["Some of these results are doubtful; see the notes after them."], "note": "In r²SCAN+rVV10 its top is crossed far faster than this, and the rate is set by the escape of what leaves.", "reaction_energy_with_the_by_product_adsorbed_eV": {"r²SCAN+rVV10": 0.67, "rev-vdW-DF2": 0.62, "optB88-vdW": 0.66, "HSE06-D3(BJ)": 0.57, "ωB97M-V": 0.75, "spread": "0.18 eV (27%)"}, "reaction_energy_with_the_by_product_in_the_gas_eV": {"r²SCAN+rVV10": 2.73, "rev-vdW-DF2": 2.42, "optB88-vdW": 2.78, "HSE06-D3(BJ)": 2.51, "ωB97M-V": 2.77, "spread": "0.36 eV (13%)"}, "vibrations": "calculated", "log10_rate_per_molecule_per_second": {"r²SCAN+rVV10": [-21.4, -15.0, -10.7], "rev-vdW-DF2": [-17.6, -12.0, -8.1], "optB88-vdW": [-22.0, -15.5, -11.1], "HSE06-D3(BJ)": [-18.8, -12.9, -8.9], "ωB97M-V": [-21.8, -15.3, -11.0], "spread": [4.4, 3.5, 3.0]}, "notes_on_the_results": {"doubts": ["The layer is crowded, in that its weakest molecule gains 0.7 eV less than a lone one in r²SCAN+rVV10. Any one molecule's loss can relieve that, so a fast loss may only thin the layer."]}}, "notes_on_the_results": {"doubts": ["Its first molecule's energy is -1.52 eV in r²SCAN+rVV10, where the separate calculation of its reactions on the clean face gave -0.89, at another site or in another pose or cell."]}}}, "precursor_on_a_full_layer": {"Ru(0001)": {"cell": "1.57 nm², with 262 atoms in the slab and its layer, 2×2 k-points and a cutoff of 540 eV", "whole_molecule": {"held_by": "no bond or hydrogen bond, going by distances", "shortest_distances_Å": {"its O to an inhibitor's H": 2.52}, "height_of_its_Ru_above_the_undisturbed_layer's_highest_heavy_atom_Å": 2.5, "bader_charge_of_the_bound_molecule_e": -0.01, "binding_energy_eV": {"r²SCAN+rVV10": -0.4, "rev-vdW-DF2": -0.33, "optB88-vdW": -0.53, "spread": "0.20 eV (50%)"}, "vibrations": "estimated", "desorption": {"log10_rate_constant_per_second": {"r²SCAN+rVV10": [12.8, "at once", "at once"], "rev-vdW-DF2": ["at once", "at once", "at once"], "optB88-vdW": [11.3, 12.5, "at once"]}}}, "notes_on_the_results": {"doubts": ["The search met a form of the layer that lies 0.36 eV below the one that it was given, and its energies count from that."]}}, "Ta₂O₅": {"cell": "1.27 nm², with 198 atoms in the slab and its layer, 1×1 k-points and a cutoff of 540 eV", "not_searched": ["The layer leaves no site for addition of the face's O–H to its tmm ligand and its Ru."], "whole_molecule": {"held_by": "no bond or hydrogen bond, going by distances", "shortest_distances_Å": {"its O to an inhibitor's H": 2.59}, "height_of_its_Ru_above_the_undisturbed_layer's_highest_heavy_atom_Å": 1.1, "bader_charge_of_the_bound_molecule_e": 0.0, "binding_energy_eV": {"r²SCAN+rVV10": -0.55, "rev-vdW-DF2": -0.44, "optB88-vdW": -0.72, "HSE06-D3(BJ)": -0.51, "ωB97M-V": -0.63, "spread": "0.28 eV (51%)"}, "vibrations": "estimated", "desorption": {"log10_rate_constant_per_second": {"r²SCAN+rVV10": [12.4, "at once", "at once"], "rev-vdW-DF2": ["at once", "at once", "at once"], "optB88-vdW": [10.3, 11.7, 12.6], "HSE06-D3(BJ)": [12.8, "at once", "at once"], "ωB97M-V": [11.4, 12.6, "at once"]}}}}}, "precursor_on_a_layer_with_one_molecule_missing": {"Ru(0001)": {"cell": "1.57 nm², with 244 atoms in the slab and its layer, 2×2 k-points and a cutoff of 540 eV", "whole_molecule": {"held_by": "no bond or hydrogen bond, going by distances", "shortest_distances_Å": {"its C to an inhibitor's H": 2.7}, "height_of_its_Ru_above_the_undisturbed_layer's_highest_heavy_atom_Å": 1.3, "bader_charge_of_the_bound_molecule_e": -0.01, "binding_energy_eV": {"r²SCAN+rVV10": -0.49, "rev-vdW-DF2": -0.36, "optB88-vdW": -0.61, "spread": "0.25 eV (51%)"}, "vibrations": "estimated", "desorption": {"log10_rate_constant_per_second": {"r²SCAN+rVV10": ["at once", "at once", "at once"], "rev-vdW-DF2": ["at once", "at once", "at once"], "optB88-vdW": [11.6, 12.7, "at once"]}}}, "notes_on_the_results": {"doubts": ["The search met a form of the layer that lies 0.59 eV below the one that it was given, and its energies count from that."]}}, "Ta₂O₅": {"cell": "1.27 nm², with 182 atoms in the slab and its layer, 1×1 k-points and a cutoff of 540 eV", "doubts": ["Some of these results are doubtful; see the notes after them."], "whole_molecule": {"held_by": "hydrogen bonding of its O to an inhibitor's H", "shortest_distances_Å": {"its O to an inhibitor's H": 2.14}, "height_of_its_Ru_above_the_undisturbed_layer's_highest_heavy_atom_Å": 0.3, "bader_charge_of_the_bound_molecule_e": 0.0, "binding_energy_eV": {"r²SCAN+rVV10": -0.67, "rev-vdW-DF2": -0.57, "optB88-vdW": -0.89, "HSE06-D3(BJ)": -0.65, "ωB97M-V": -0.74, "spread": "0.32 eV (48%)"}, "vibrations": "estimated", "desorption": {"log10_prefactor_per_second_at_250_C": 17.6, "log10_rate_constant_per_second": {"r²SCAN+rVV10": [10.9, 12.2, 13.1], "rev-vdW-DF2": [12.0, "at once", "at once"], "optB88-vdW": [8.3, 10.1, 11.3], "HSE06-D3(BJ)": [11.1, 12.3, "at once"], "ωB97M-V": [10.1, 11.5, 12.5], "spread": [3.7, null, null]}}}, "fastest_reaction_by_r²SCAN+rVV10_at_250_C": {"equation": "[C₄H₁₀O₃P]* + Ru(tmm)(CO)₃ → [C₄H₁₀O₃P]Ru(tmm)(CO)₂* + CO, where the inhibitor's group is in square brackets", "doubts": ["Some of these results are doubtful; see the notes after them."], "sort": "an attack at a lone pair of the inhibitor's O", "lengths_at_its_top_Å": {"Ru–C, parting": 2.65, "Ru–O, forming": 2.66}, "reaction_energy_with_the_by_product_in_the_gas_eV": {"r²SCAN+rVV10": 1.22, "rev-vdW-DF2": 1.34, "optB88-vdW": 1.09, "HSE06-D3(BJ)": 1.26, "ωB97M-V": 0.91, "spread": "0.43 eV (35%)"}, "desorption_barrier_of_the_by_product_eV": {"r²SCAN+rVV10": 0.16, "rev-vdW-DF2": 0.07, "optB88-vdW": 0.17, "HSE06-D3(BJ)": 0.08, "ωB97M-V": 0.18, "spread": "0.11 eV (69%)"}, "vibrations": "estimated", "log10_prefactor_per_second_at_250_C": 12.8, "notes_on_the_results": {"doubts": ["Its saddle wasn't followed down to the reactants and the products.", "The search met a form of the layer that lies 0.24 eV below the one that it was given, and its energies count from that."]}}, "notes_on_the_results": {"doubts": ["The search met a form of the layer that lies 0.24 eV below the one that it was given, and its energies count from that.", "D3's coefficients for Ru switch near these structures, by a step of about 0.11 eV for each such atom, so HSE06-D3(BJ)'s values are less sure."]}}}, "comparison": {"about": "These are calculated steps on ideal slabs, and no forecast of whether or where a film grows, even where the methods agree. A rule that we built on such steps called 22 of 50 published cases of selective deposition rightly (44%), where always saying “no selectivity” gets 25. What follows comes from the same states as the rates above. The precursor's uptake is how often an empty site gains it for at least a second. Where the bound molecule stays that long, every collision is assumed to count, less any that a calculated saddle before that state turns back. Otherwise it's the collisions times the chance of its likeliest reaction that leaves its central atom there. It has a range where a product can fall back or carry that atom off, or where the whole molecule, if it ignored its neighbours, would fill most sites but leaves within a second, as the further step that uses that state up takes a second or no time. Where r²SCAN+rVV10 has a by-product leave within that second, its calculated exit is the further step, and gives no range. By our own criterion the inhibitor stays where a lone molecule takes the layer's form within 100 s at 100 Pa, and then can't return to the gas within a second. A form that loses an H to a metal, or an acidic one to a bare metallic nitride's N or a metal's adsorbed O (whose hop to the metal is assumed), stays instead unless it's over 0.2 eV uphill in free energy, with that H adsorbed or gone as H₂ at 0.1 Pa, and always where we lack the H's energy. The layer is then taken to be complete, unless heat removes one of its molecules, or takes one over the top of a scission on a metal (other than a β hydrogen's), within a second, which may only thin it, and the precursor then has no rate. Nor has it where a form that wouldn't last crosses such a top, or loses one of two fragments other than H, sooner than it returns to the gas. Otherwise, where no form stays the surface is taken to be clean, though a few molecules may still break there, and where only another form does, whose layer wasn't calculated, the precursor has no rate. A layer is full by our own cut-off on what a further molecule gains, and a missing molecule's site is as it was before the inhibitor came. Further bonds, cross-links and reactions of a molecule's leftover ligands are left out, and only a few sorts of loss were searched. A form that has given off a by-product is assumed not to return, though on a hydroxylated oxide it might, by taking a neighbouring OH's proton.", "the_inhibitor's_fate": {"Ru(0001)": {"note": "These leave out a possible way of decomposing, which wasn't searched.", "rev-vdW-DF2": ["stays", "stays", "thins or decomposes"], "optB88-vdW": ["stays", "stays", "thins or decomposes"]}, "Ta₂O₅": {"note": "These leave out its decomposition, which has no calculated rate.", "r²SCAN+rVV10": ["stays", "stays", "stays"], "rev-vdW-DF2": ["stays", "stays", "stays"], "optB88-vdW": ["stays", "stays", "stays"], "HSE06-D3(BJ)": ["stays", "stays", "stays"], "ωB97M-V": ["stays", "stays", "stays"]}}, "log10_of_the_precursor's_uptake_on_Ru(0001)_over_that_on_Ta₂O₅": {"without the inhibitor": {"r²SCAN+rVV10": [7.5, 7.0, 7.5], "rev-vdW-DF2": [8.4, 8.0, "7.2 to 9.3"], "optB88-vdW": [5.2, 5.1, "5.0 to 6.2"], "spread": [3.2, 2.9, 3.1]}}, "at_250_C": {"the inhibitor": "By r²SCAN+rVV10, on Ru(0001) the inhibitor stays, and on Ta₂O₅ it stays. On Ru(0001) the layer may decompose far sooner than calculated, by a scission that wasn't searched. On Ru(0001) no rate is given for the layer's loss by H₂. On Ta₂O₅ no rate is given for the layer's loss by heat. The film's own surface is like Ru(0001), so in this model further doses of the inhibitor would fare on the film as they do there.", "without the inhibitor": "By r²SCAN+rVV10, on Ru(0001) the precursor binds by 4.2 eV and stays, and is assumed to be taken up at every collision, which is an upper limit, as any barrier on its way in is left out. On Ru(0001) its bound state already has a bond far longer than in the gas, and so is partly reacted. On Ta₂O₅ the precursor is taken up by reacting (O–H* + Ru(tmm)(CO)₃ → O–Ru(CO)₃(tmm·H)*), at about 10^-3 s⁻¹. On Ta₂O₅ that reaction may have an easier way than the one that is given, so the rate may be too low. Its calculated uptake is at least tenfold faster on Ru(0001) by all 3 methods."}}, "run_times": {"about": "Measured hours of all the calculations that this pair draws on, most of which other records share. A card is a GPU.", "programs": ["dft", "dft", "PET-MAD-S 1.6.0", "dft-python", "simple-dftd3 1.7"], "r²SCAN+rVV10": {"core_hours": 2472.14}, "rev-vdW-DF2": {"core_hours": 318.64}, "optB88-vdW": {"core_hours": 359.03}, "HSE06-D3(BJ)": {"core_hours": 138.12, "card_hours": 0.14}, "ωB97M-V": {"core_hours": 645.09, "card_hours": 0.37}, "searches, and other runs": {"core_hours": 1251.53, "card_hours": 0.41}}}